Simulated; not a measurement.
{"formula": "AgScP2S6", "space_group": "P-31c", "property": "large polarons", "method": {"name": "r²SCAN+rVV10, by Fröhlich's model and Feynman's solution of it, from the band masses, the Born charges and the vibrations at Γ, with the response to a field in r²SCAN", "program": "dft", "known_error": "In our tests on six simple semiconductors and halides, the electrons' coupling lay within 20% of the value that follows from measurements in five (listed by Devreese, arXiv:cond-mat/0004497) and was half of it in CuCl (whose measured phonon we took from memory), and holes, edges of d or f bands and compounds of Pb, Bi or Po weren't tested."}, "notes": ["Masses are in electron masses, at the polar phonons' energy from each band edge, and α is the Fröhlich coupling. The model leaves out short-range forces, which can trap a carrier whatever its α.", "Here k is in the reciprocal vectors of the cell that is given.", "The remaining notes are on the crystal's structure and ground state.", "r²SCAN+rVV10 puts Cu's and Ag's filled d levels too high, so such a compound's gap is typically 0.6 to 1.1 eV too narrow, and can close."], "caution": "Some of these results are doubtful; see the notes after them.", "structure": {"cell": {"a": 6.163, "c": 12.914}, "sites": [["Ag", "2c", "1/3", "2/3", 0.25], ["Sc", "2a", 0, 0, 0.25], ["P", "4f", "1/3", "2/3", 0.6644], ["S", "12i", 0.0303, 0.3383, 0.621]], "relaxed_in": "r²SCAN+rVV10", "starting_structure": "a measured one from the Crystallography Open Database"}, "values": {"electron_frohlich_coupling": null, "electron_polaron_binding_meV": null, "electron_polaron_mass_m_e": null, "hole_frohlich_coupling": null, "hole_polaron_binding_meV": null, "hole_polaron_mass_m_e": null, "mean_longitudinal_polar_phonon_meV": null}, "ground_state": {"method": "r²SCAN+rVV10", "program": "dft", "energy_above_hull_meV_per_atom": 0, "magnetic_order": "none"}, "notes_on_the_results": {"notes": ["A polar vibration is so soft that the coupling depends on small errors in the forces. The lowest polar one lies at 31 cm⁻¹, and its kinetic energy is 66% Ag and 18% S.", "ε∞ is 6.14 and ε₀ is 10.0, and 1/ε∞ − 1/ε₀, as a mean over directions, is 0.0603. The longitudinal polar modes that screen most lie between 6 and 74 meV. One mean stands for them only roughly. Of all this, only ε∞ counts as a value.", "Electrons, at a point near k = (0.39, 0.22, 0.16): the conductivity mass is 2.9, and α uses ⟨√m⟩² = 2.9. Summed over the polar modes, α is 2.54, and with a mean phonon of 27 meV the length √(ħ/2mω) is 7.0 Å. The polaron is bound by 70.2 meV, and its mass is 5.4. With the band's anisotropy, the coupling is taken to add to the polaron's mass as α = 3.05 would in a round band. By direction and band, the masses run from about 1.7 to 5.4 or more, so one mass stands for them only roughly. None of these numbers for the electrons counts as a value, since they rest on that soft vibration.", "Holes, at a point near k = (0.23, 0.23, 0.14): the conductivity mass is 1.9, and α uses ⟨√m⟩² = 2.0. Summed over the polar modes, α is 2.08, and with a mean phonon of 27 meV the length √(ħ/2mω) is 8.4 Å. The polaron is bound by 58.1 meV, and its mass is 2.9. None of these numbers for the holes counts as a value, since they rest on that soft vibration, and since in r²SCAN+rVV10 another valley, or a flat stretch of the band, lies within 0.05 eV of their edge, and the model leaves that out."]}, "run_times": {"this_property": ["r²SCAN+rVV10 finite-difference Γ-point phonons with their ground state (20 atoms, 48 k-points): 4.0 min on 16 vCPUs (AMD EPYC).", "r²SCAN DFPT permittivity and Born charges with their ground state (20 atoms, 48 k-points, 288-point k-mesh for the field's response in a reduced basis): 3.7 min on 16 vCPUs (AMD EPYC).", "r²SCAN+rVV10 single point with band energies, 4 runs (20 atoms, 32 k-points): from 7 s (bands at 20 k-points) to 20 s (bands at 197 k-points) on 16 vCPUs (AMD EPYC), summing to 52 s.", "r²SCAN+rVV10 single point with band energies (20 atoms, 32 k-points, bands at 1 k-point): 33 s on 4 vCPUs (Intel Xeon).", "Together these used 2.3 vCPU-hours."]}}